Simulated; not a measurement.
{"formula": "Y2RhAu", "space_group": "Amm2", "property": "electric field gradients and quadrupole couplings", "method": {"name": "r²SCAN", "program": "dft", "known_error": "These runs use's own PAW data, which differ from the ground state's."}, "notes": ["The gradients are for atoms at rest. Vzz is the tensor's principal value of largest size. A coupling is the size of eQVzz/h, for the isotope's tabulated quadrupole moment Q (Stone, IAEA, INDC(NDS)-0833, 2021). A site's number counts its element's sites in the structure's order.", "Spin–orbit coupling is left out, which can move the gradients at and beside Au. In our tests it moved some heavy elements' by next to nothing, and Bi's in Bi₂Se₃ by over half."], "caution": "Some of these results are doubtful; see the notes after them.", "structure": {"cell": {"a": 4.508, "b": 3.786, "c": 10.51}, "sites": [["Y", "2a", 0, 0, 0], ["Y", "2b", 0.5, 0, 0.2794], ["Rh", "2a", 0, 0, 0.7325], ["Au", "2b", 0.5, 0, 0.5603]], "relaxed_in": "r²SCAN", "starting_structure": "a calculated one from the Alexandria database"}, "values": {"sites": {"Y1": {"Vzz_1e21_V_per_m2": -0.91, "asymmetry": 0.69}, "Y2": {"Vzz_1e21_V_per_m2": 1.62, "asymmetry": 0.32}, "Rh": {"Vzz_1e21_V_per_m2": -5.22, "asymmetry": 0.24}, "Au": {"Vzz_1e21_V_per_m2": -18.3, "asymmetry": 0.65, "Vzz_axis": "along a", "isotope": "197Au", "quadrupole_coupling_size_MHz": 242, "highest_NQR_line_MHz": 129}}}, "ground_state": {"method": "r²SCAN", "program": "dft", "energy_above_hull_meV_per_atom": 22, "magnetic_order": "none"}, "notes_on_the_results": {"notes": ["By Löwdin's projections in the DFT code, Au's d orbitals hold 9.57 electrons, and dxy + dx²−y² − (dxz + dyz)/2 − dz² is +0.01, with z along the axis of Vzz. These counts move charge from anions to cations, so they compare only between sites with like neighbours, and to about 0.03 electron. A positive imbalance makes Vzz more positive, but uneven p orbitals, which aren't counted, often outweigh it.", "The gradient at Au is less sure than the known error says. Those of linear gold(I) were 11 to 38% too small, and those of square-planar gold(III) up to 1.9 mm/s off, most of all where the measured one is near zero.", "At Y1, Y2 and Rh, a coarser mesh of k-points may change the gradient by up to a quarter, or by 0.04 × 10²¹ V/m² where it is small."]}, "run_times": {"this_property": ["r²SCAN single point with electric field gradients (4 atoms, 11,340 k-points): 5.0 min on 4 vCPUs (Intel Xeon).", "r²SCAN single point with electric field gradients on a coarser k-mesh as a check (4 atoms, 4,374 k-points): 91 s on 4 vCPUs (Intel Xeon).", "r²SCAN single point (4 atoms, 2,352 k-points): 56 s on 4 vCPUs (AMD EPYC).", "Together these used 30 vCPU-minutes."]}}